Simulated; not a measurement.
{"formula": "BaAuIn5", "space_group": "P4/mmm", "property": "Bader charges", "method": {"name": "r²SCAN, with Bader's analysis of the density", "program": "our DFT code", "known_error": "In our tests on over 100 crystals, our DFT code's and VASP's mean charges of an element differed by 0.01 e in the median, and by about 0.3 e at most, in perchlorates, where our DFT code's match a calculation with all the electrons."}, "notes": ["Sites are numbered by element in the order of the structure's list, and are given only where an element's atoms differ by 0.05 e or more.", "A Bader charge is not an oxidation state: in a salt it's usually smaller, and in an alloy it also counts how the atoms share the space.", "Our own script averages the atoms' charges, and gives any maximum of the density on a bond between two like atoms of a non-metal or metalloid to those atoms.", "Electrons between the atoms, as in an electride, count as an atom's unless the density has a maximum there.", "The values leave out spin–orbit coupling."], "structure": {"cell": {"a": 4.94, "c": 7.887}, "sites": [["Ba", "1a", 0, 0, 0], ["Au", "1b", 0, 0, 0.5], ["In", "1c", 0.5, 0.5, 0], ["In", "4i", 0, 0.5, 0.3045]], "relaxed_in": "r²SCAN", "starting_structure": "a calculated one from the Alexandria database"}, "values": {"mean_charges_e": {"Ba": 1.05, "Au": -1.1, "In": 0.01}, "charges_of_unlike_sites_e": {"In1": -0.29, "In2": 0.09}, "mean_basin_volumes_Å3": {"Ba": 25.7, "Au": 27.1, "In": 27.9}}, "ground_state": {"method": "r²SCAN", "program": "our DFT code", "energy_above_hull_meV_per_atom": 138, "magnetic_order": "none"}, "run_times": {"this_property": ["Our DFT code, r²SCAN single point with Bader charges (7 atoms, 490 k-points): 42 s on 4 vCPUs (Intel Xeon)."]}}